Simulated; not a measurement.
{"formula": "Sc8MnAl2", "space_group": "Immm", "property": "orbital make-up of the electronic states", "method": {"name": "r²SCAN, with Löwdin's projections of the states", "program": "our DFT code", "known_error": "In our tests on 61 crystals, our DFT code and VASP agreed within 0.05 eV on a centre and 1 point on a share nine times in ten, but another choice of orbitals often changes a share by 10 to 60% of itself, and typically moves a centre by 0.1 eV, or by 0.3 for an early metal's d and 0.7 for a metal's p."}, "notes": ["Our DFT code projects the states on free atoms' orbitals, made orthogonal by Löwdin's method, and our own script averages over energy, so counts and shares are approximate.", "A shell's centre is the mean energy of the middle 80% of its filled states, over all its element's atoms, and its marks are the means around their 10% and 90% points. Its count includes its share of the bonds, so a formally empty shell has one too.", "Energies are from the Fermi level, and states are counted down to −12 eV, or −17 for Sc 3d and Al 3p. A shell may have gaps between its marks, so its centre is a mean and needn't be a level. Weight in a distant band can pull a mark far out, and the centre too.", "Densities of states are of both spins, and are converged to about 5%, except beside narrow peaks and in dips. Those at the Fermi level are averaged over about 0.1 eV, so beside a steep edge they take in its tail.", "The rest of the states lies in shells that aren't named, such as most elements' outer s, or in no orbital, as between the atoms. Most metals' empty p shells aren't projected on, so their neighbours' counts and shares take in part of that weight.", "The d shell of Sc is wide enough to take in part of the neighbours' states, so its weight in the filled states and at the Fermi level can be too high.", "The remaining notes are on the crystal's structure and ground state.", "r²SCAN can give a metal moments that are too large, or that the real one lacks, and can choose the wrong order."], "caution": "The crystal's structure or ground state is in some doubt; see the notes after the results.", "values": {"filled_shells": {"Sc 3d": {"electrons_per_atom": 1.9, "centre_eV": -1.21, "lower_mark_eV": -3.1, "upper_mark_eV": -0.2}, "Mn 3d": {"electrons_per_atom": 5.7, "centre_eV": -2.68, "lower_mark_eV": -3.3, "upper_mark_eV": -0.9}, "Al 3p": {"electrons_per_atom": 2.9, "centre_eV": -1.85, "lower_mark_eV": -3.5, "upper_mark_eV": -0.7}}, "states_at_the_fermi_level_per_eV_per_atom": 0.77, "mean_states_per_eV_per_atom_in_ranges_from_the_fermi_level": {"−1.5 to 0 eV": 0.94, "−0.3 to 0 eV": 0.69, "0 to 0.3 eV": 0.99, "0 to 1.5 eV": 1.13}, "shares_at_the_fermi_level_percent": {"Sc 3d": 79, "Mn 3d": 5, "Al 3p": 4, "the rest": 11}, "states_at_the_fermi_level_per_eV_per_atom_of_its_element": {"Sc 3d": 0.84, "Mn 3d": 0.43, "Al 3p": 0.19}}, "structure": {"cell": {"a": 4.979, "b": 6.625, "c": 14.513}, "sites": [["Sc", "4g", 0, 0.2613, 0], ["Sc", "4i", 0, 0, 0.1845], ["Sc", "8l", 0, 0.2287, 0.3691], ["Mn", "2b", 0, 0.5, 0.5], ["Al", "4j", 0.5, 0, 0.313]], "relaxed_in": "r²SCAN", "starting_structure": "a calculated one from the Alexandria database"}, "ground_state": {"method": "r²SCAN", "program": "our DFT code", "energy_above_hull_meV_per_atom": 79, "magnetic_order": "ferrimagnetic", "kind_of_order_is_decided_in_this_method": false}, "notes_on_the_results": {"notes": ["Within 1.5 eV of the Fermi level the density of states, per eV and atom and averaged over about 0.1 eV, is highest (1.39) at +1.25 eV. Within 1.5 eV of the Fermi level it is lowest (0.68) at −0.15 eV.", "The remaining notes are on the crystal's structure and ground state.", "The magnetic order is undecided, since the lowest states are too close to rank with confidence."]}, "run_times": {"this_property": ["Our DFT code, r²SCAN single point with density of states (11 atoms, 8×8×8 k-mesh, 14×14×14 k-mesh for the density of states, spin-polarised): 1.7 min on 16 vCPUs (AMD EPYC)."]}}